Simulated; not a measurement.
{"formula": "Li2B6O9F2", "space_group": "Cc", "property": "Seebeck coefficient against doping and temperature", "of": {"carriers": "electrons"}, "method": {"name": "Boltzmann equation at a constant relaxation time, on HSE06's bands with spin–orbit coupling, as our own script fitted them to its levels and r²SCAN's", "program": "The DFT code and BoltzTraP2 26.3.1", "known_error": "In our only tests with gaps over 1 eV in r²SCAN, on three oxides and TiCoSb, whose gaps reach 2.2 eV, it fell short of all 14 measured coefficients, typically by a third. Our checks add no k-points between the lines that a note describes, so a value can occasionally be off by several times what they show, above all where many bands cross near an edge, as in a supercell."}, "notes": ["Each mass is that of one parabolic band with as many electrons and the same conductivity or Seebeck coefficient.", "The values without an axis are for grains of all orientations side by side. In so low a symmetry the axes are the conductivity's principal ones, which are found anew at each doping and temperature.", "While one sign of carrier conducts, the coefficient depends on how the relaxation time changes with energy, and not on its length. The second set of values has scattering in proportion to the density of states, which in doped crystals missed measurements by more, nearly always falling short, and sometimes had the wrong sign.", "The highest power factor is sought among the dopings of 10¹⁷ to 10²¹ per cm³ that give the coefficient the carriers' own sign, and leave the Fermi level within 0.5 eV of the gap.", "Doping only moves the Fermi level in the static crystal's bands, which is crude at 10²¹ per cm³. Phonon drag and polarons are left out, and whether the crystal can be so doped or so heated isn't calculated.", "The remaining notes are on the crystal's structure and ground state.", "The gap in r²SCAN is typically 20 to 30% too narrow, by our tests."], "structure": {"cell": {"a": 4.817, "b": 16.19, "c": 10.027, "beta": 91.91}, "sites": [["Li", "4a", 0, 0.036, 0], ["Li", "4a", 0.0807, 0.2545, 0.17], ["B", "4a", -0.007, 0.0951, 0.707], ["B", "4a", 0.039, 0.3683, 0.6027], ["B", "4a", 0.2295, 0.2573, 0.4608], ["B", "4a", 0.245, 0.4663, 0.765], ["B", "4a", 0.3429, 0.1634, 0.8754], ["B", "4a", 0.4835, 0.148, 0.3419], ["O", "4a", 0.0235, 0.269, 0.3651], ["O", "4a", 0.1549, 0.4178, 0.868], ["O", "4a", 0.1813, 0.153, 0.7664], ["O", "4a", 0.192, 0.4442, 0.6355], ["O", "4a", 0.2514, 0.3057, 0.5701], ["O", "4a", 0.342, 0.1174, 0.9892], ["O", "4a", 0.3822, 0.1636, 0.2157], ["O", "4a", 0.3951, 0.4656, 0.3027], ["O", "4a", 0.4248, 0.1974, 0.4483], ["F", "4a", 0.1241, 0.054, 0.6004], ["F", "4a", 0.2654, 0.3597, 0.1516]], "relaxed_in": "r²SCAN", "starting_structure": "a calculated one from the Materials Project"}, "values": {"net_doping_per_cm3": [1e+18, 1e+19, 1e+20, 1e+21], "seebeck_coefficient_microvolt_per_K": {"300 K": [-440, -247, -88, -10], "600 K": [-530, -334, -152, -27], "900 K": [-582, -385, -195, -50]}, "seebeck_coefficient_with_scattering_by_density_of_states_microvolt_per_K": {"300 K": [-396, -205, -60, 21], "600 K": [-483, -288, -112, 24], "900 K": [-533, -336, -149, 12]}, "seebeck_coefficient_by_axis_microvolt_per_K": {"best conducting": {"300 K": [-441, -247, -88, -18], "600 K": [-532, -335, -154, -36], "900 K": [-586, -389, -200, -59]}, "second": {"300 K": [-440, -247, -88, null], "600 K": [-529, -333, -150, -32], "900 K": [-578, -380, -189, null]}, "third": {"300 K": [-440, -246, -87, null], "600 K": [-530, -333, -151, -5], "900 K": [-582, -384, -195, null]}}, "conductivity_over_relaxation_time_1e18_per_ohm_m_s": {"300 K": [0.042, 0.42, 4.1, 31], "600 K": [0.041, 0.41, 4.0, 29], "900 K": [0.04, 0.4, 3.9, 26]}, "conductivity_over_relaxation_time_by_axis_1e18_per_ohm_m_s": {"best conducting": {"300 K": [0.049, 0.49, 4.8, 42], "600 K": [0.048, 0.48, 4.8, 39], "900 K": [0.047, 0.47, 4.6, 35]}, "second": {"300 K": [0.043, 0.43, 4.2, 25], "600 K": [0.042, 0.42, 4.1, 24], "900 K": [0.04, 0.4, 3.8, 22]}, "third": {"300 K": [0.035, 0.35, 3.4, 25], "600 K": [0.034, 0.34, 3.3, 24], "900 K": [0.032, 0.32, 3.1, 22]}}, "fermi_level_above_the_conduction_band_bottom_eV": {"300 K": [-0.07, 0.0, 0.11, 0.49], "600 K": [-0.19, -0.07, 0.09, 0.47], "900 K": [-0.33, -0.15, 0.06, 0.43]}, "conductivity_mass_in_electron_masses": {"300 K": [0.67, 0.67, 0.68, 0.91], "600 K": [0.68, 0.68, 0.7, 0.98], "900 K": [0.71, 0.71, 0.73, 1.1]}, "seebeck_mass_in_electron_masses": {"300 K": [0.66, 0.66, 0.67, 0.34], "600 K": [0.67, 0.67, 0.67, 0.45], "900 K": [0.66, 0.66, 0.66, 0.56]}, "highest_power_factor_over_relaxation_time_1e10_W_per_m_K2_s": {"300 K": 3.4, "600 K": 9.4, "900 K": 16}, "doping_at_that_power_factor_per_cm3": {"300 K": 5e+19, "600 K": 1e+20, "900 K": 2e+20}, "seebeck_coefficient_at_that_power_factor_microvolt_per_K": {"300 K": -133, "600 K": -136, "900 K": -150}, "gap_of_these_bands_eV": 8.11}, "ground_state": {"method": "r²SCAN", "program": "dft", "energy_above_hull_meV_per_atom": 0, "magnetic_order": "none"}, "notes_on_the_results": {"notes": ["The bands are r²SCAN's, corrected by a fit to HSE06's own levels at 36 k-points. Near the edges the fit misses a point that is left out of it by about 2 meV, on average.", "The bands have a gap of 8.11 eV, against a gap of 6.93 eV in r²SCAN with spin–orbit coupling.", "Within 0.3 eV of their bottom, the conduction bands have minima at Γ (one valley).", "The sums count the calculated bands' states within 1.2 eV of the band edges, with BoltzTraP2's limit on the Fermi function's argument (fd._FD_XMAX) set to 60. For the second set, our script finds the mean squared velocity at each energy in bins of 0.005 meV, on up to eight randomly shifted k-meshes.", "BoltzTraP2 interpolated the bands from 961 k-points that symmetry leaves distinct, and misses further points near the edges by about 1 meV. The crystal's lattice planes lie up to 10.0 Å apart, so each k-point near a band edge was put on a line of 16 across the zone, at right angles to those planes. As a check, the sums were repeated with lines of half as many, and with a Fourier series that is smoother from one line to the next, each time with other random shifts. That changes the given tables of Seebeck coefficients and conductivities by 2% or less, with a coefficient's size taken as at least 86 μV/K and at most 500. Any that it changes by over 5%, or doesn't give, is null, as is an axis's coefficient wherever its conductivity is. So is any mass or power factor that rests on one, or itself changes by over 10%, or whose best doping isn't settled."]}, "run_times": {"this_property": ["r²SCAN+SOC single point with band energies, 6 runs (38 atoms, 30 k-points): from 40 s (bands at 6 k-points) to 2.2 min (bands at 52 k-points) on 16 vCPUs (Intel Xeon), summing to 6.7 min.", "Gaussian-process model of a hybrid's correction to the bands, 3 runs: 2 to 3 s each on 4 vCPUs (AMD EPYC), summing to 7 s.", "HSE06+SOC single point with band energies, 4 runs (38 atoms, 12 k-points, light settings): from 3.0 min (bands at 6 k-points) to 5.4 min (bands at 9 k-points) on 32 vCPUs (Intel Xeon), summing to 17 min.", "r²SCAN+SOC single point with band energies, 10 runs (38 atoms, 30 k-points): from 95 s to 6.8 min (both of those: bands at 82 k-points) on 16 vCPUs (Intel Xeon), summing to 38 min.", "BoltzTraP2, band interpolation and Boltzmann transport, 3 runs (38 atoms, 40 bands): from 50 s (483 irreducible k-points) to 62 s (961 irreducible k-points) on 4 vCPUs (AMD EPYC), summing to 2.8 min.", "BoltzTraP2, band interpolation and search for valleys (38 atoms, 40 bands, 150 irreducible k-points): 2 s on 4 vCPUs (AMD EPYC).", "Together these used 21 vCPU-hours."]}}